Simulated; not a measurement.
{"formula": "V4O7", "space_group": "P-1", "property": "a calculation that gave no result", "of": {"calculation": "spin-polarised G₀W₀", "settings": {"start": "HSE06"}}, "method": {"name": "spin-polarised G₀W₀, for the crystal as relaxed in r²SCAN+U (U = 1 eV on V)", "program": "VASP 6.6.1"}, "notes": ["The remaining notes are on the crystal's structure and ground state.", "In our tests on oxides, the gap in r²SCAN with a U missed measured ones by 0.5 eV on average, and was about as often too wide as too narrow.", "r²SCAN+U can choose the wrong magnetic order, or give one to a crystal that really has none."], "caution": "The crystal's structure or ground state is in some doubt; see the notes after the results.", "structure": {"cell": {"a": 5.553, "b": 6.854, "c": 6.966, "alpha": 63.31, "beta": 71.54, "gamma": 76.48}, "sites": [["V", "2i", 0.193, 0.0972, 0.2565], ["V", "2i", 0.1868, 0.102, 0.7542], ["V", "2i", 0.2754, 0.632, 0.5925], ["V", "2i", 0.2776, 0.6259, 0.0894], ["O", "2i", 0.03, 0.1689, 0.0155], ["O", "2i", 0.0851, 0.4001, 0.2513], ["O", "2i", 0.1655, 0.7725, 0.3021], ["O", "2i", 0.201, 0.944, 0.5726], ["O", "2i", 0.3576, 0.3294, 0.593], ["O", "2i", 0.4041, 0.525, 0.8496], ["O", "2i", 0.4528, 0.8902, 0.8709]], "relaxed_in": "r²SCAN+U (U = 1 eV on V)", "starting_structure": "a measured one from the Crystallography Open Database"}, "ground_state": {"method": "r²SCAN+U", "program": "our DFT code", "energy_above_hull_meV_per_atom": 0, "magnetic_order": "ferromagnetic"}, "notes_on_the_results": {"notes": ["In VASP the d electrons didn't stay in the orbitals that they fill in the ground state.", "The remaining notes are on the crystal's structure and ground state.", "Learned potentials relaxed some other structures of this formula and put them higher, and DFT didn't calculate them, so one may still be lower."]}, "run_times": {"this_calculation": ["VASP, G₀W₀@HSE06 quasiparticle energies with ground states in r²SCAN+U and HSE06, 2 runs (22 atoms, 608 bands, 100 eV screening cutoff, spin-polarised): 14 min (2 k-points) and 36 min (4 k-points) on 16 vCPUs (AMD EPYC).", "VASP, G₀W₀@r²SCAN+U quasiparticle energies with their ground state, 2 runs (22 atoms, 2 k-points, 608 bands, 100 eV screening cutoff, spin-polarised): 5.5 to 8.8 min each on 16 vCPUs (AMD EPYC).", "Together these used 17 vCPU-hours."]}}